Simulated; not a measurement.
{"formula": "La4InSnO", "space_group": "Cmcm", "property": "relaxed structure and formation energy", "method": {"name": "r²SCAN", "program": "dft", "known_error": "On alloys and other crystals with few anions or none in our tests, it missed measured formation enthalpies by 0.05 eV per atom and volumes by 1.5% on average. Its competing phases and elements may have used any of our builds. Put on one zero, their energies agreed within 0.13 meV per atom in nine of ten, but about one magnetic run in fifty ended in another state."}, "notes": ["The values with spin–orbit coupling rest on a further run, with no atom moved and the spins started along c. All the others leave it out.", "The hull is built from a list of measured and predicted phases of these elements, in the same method. Most of those were relaxed by a learned potential and then loosely by DFT, which in a few left the potential's cell as it was.", "The states at the Fermi level are averaged over about 0.1 eV.", "A label such as La1 counts that element's sites, in the structure's order.", "Our list of phases has no other structure of this formula, so none was compared."], "caution": "Some of these results are doubtful; see the notes after them.", "structure": {"cell": {"a": 6.893, "b": 17.795, "c": 6.882}, "sites": [["La", "4c", 0, 0.0652, 0.25], ["La", "4c", 0, 0.4213, 0.25], ["La", "8d", 0.25, 0.25, 0], ["In", "4c", 0, 0.8851, 0.25], ["Sn", "4c", 0, 0.6114, 0.25], ["O", "4c", 0, 0.2728, 0.25]], "relaxed_in": "r²SCAN", "before_relaxation": {"source": "a calculated one from the Alexandria database", "space_group": "Cmcm", "cell": {"a": 6.897, "b": 17.793, "c": 6.879}, "sites": [["La", "4c", 0, 0.0667, 0.25], ["La", "4c", 0, 0.4218, 0.25], ["La", "8d", 0.25, 0.25, 0], ["In", "4c", 0, 0.8855, 0.25], ["Sn", "4c", 0, 0.6111, 0.25], ["O", "4c", 0, 0.2712, 0.25]]}}, "values": {"formation_energy_eV_per_atom": -1.366, "energy_above_hull_meV_per_atom": 71, "cohesive_energy_eV_per_atom": 4.83, "band_gap_eV": 0.0, "states_at_fermi_level_per_eV_per_atom": 0.82, "unenhanced_sommerfeld_coefficient_mJ_per_K2_per_mol_of_atoms": 1.94, "density_g_per_cm3": 6.34, "volume_Å3_per_atom": 30.15, "magnetic_order": "ferromagnetic", "kind_of_order_is_decided_in_this_method": true, "net_moment_μB_per_formula_unit": 0.5, "formation_energy_with_spin_orbit_eV_per_atom": -1.369, "band_gap_with_spin_orbit_eV": 0.0, "dimensions_of_bonding": 3, "is_polar": false, "nearest_neighbours_Å": {"La–O": 2.47, "La–In": 3.2, "La–Sn": 3.38}, "neighbours": {"La1": "3 In (1 at 3.20 and 2 at 3.55 Å), 2 Sn at 3.54 Å and 6 La (4 at 4.09 and 2 at 4.15 Å)", "La2": "1 O at 2.64 Å, 3 Sn (1 at 3.38 and 2 at 3.49 Å), 2 In at 3.51 Å and 4 La at 3.90 Å", "La3": "2 O at 2.47 Å (180° apart), 2 In at 3.42 Å, 6 La (2 at 3.44, 2 at 3.45 and 2 at 3.90 Å) and 2 Sn at 3.47 Å", "In": "9 La at 3.20 to 3.55 Å", "Sn": "9 La at 3.38 to 3.54 Å", "O": "5 La (4 at 2.47 and 1 at 2.64 Å) [OLa₅ square pyramid]"}, "lowest_mixture_of_other_formulas": [{"formula": "La3InO", "space_group": "Pm-3m", "share_of_atoms": 0.476, "formation_energy_eV_per_atom": -1.595, "structure_is_by_analogy": true}, {"formula": "La5Sn3O", "space_group": "I4/mcm", "share_of_atoms": 0.429, "formation_energy_eV_per_atom": -1.433, "structure_is_by_analogy": true}, {"formula": "LaIn", "space_group": "I4/mmm", "share_of_atoms": 0.095, "formation_energy_eV_per_atom": -0.66, "structure_is_from": "our own calculations"}], "energy_above_that_mixture_meV_per_atom": 71}, "notes_on_the_results": {"notes": ["DFT reaches this structure both by itself and after a learned potential has taken the relaxation's first steps. No distortion of lower symmetry was looked for, except any that an order of spins or orbitals brings, so the crystal may be unstable against one.", "The formation energy is relative to double hcp La, tetragonal In, grey Sn and O₂ molecules.", "DFT often gives a metal weak moments that the real one lacks, so this one's may not be real.", "Its states at the Fermi level have no value with spin–orbit coupling, since the ground state and the further runs with it and without it don't all have the same net moment, which may or may not be the coupling's doing."]}, "run_times": {"relaxation_and_ground_state": ["The learned potential PET-MAD, first guess at the structure, which DFT may not use (14 atoms): 13 s on 4 vCPUs (AMD EPYC).", "r²SCAN single point, 3 runs (14 atoms): from 19 s (120 k-points, light settings) to 35 s (24 k-points, spin-polarised) on 4 vCPUs, summing to 89 s.", "r²SCAN single point, 9 runs: from 10 s (14 atoms, 120 k-points, spin-polarised, light settings) to 47 s (28 atoms, 60 k-points, spin-polarised, light settings) on 16 vCPUs, summing to 4.3 min.", "r²SCAN relaxation, 2 runs (14 atoms, spin-polarised): 20 s (36 k-points, 3 steps) and 35 s (120 k-points, 7 steps) on 16 vCPUs (AMD EPYC).", "r²SCAN single point with band energies (14 atoms, 200 k-points, bands at 110 k-points, spin-polarised): 49 s on 16 vCPUs (AMD EPYC).", "r²SCAN single point with density of states (14 atoms, 75 k-points, 600-point k-mesh for the density of states, spin-polarised): 52 s on 16 vCPUs (Intel Xeon).", "r²SCAN+SOC single point with density of states (14 atoms, 75 k-points, 600-point k-mesh for the density of states): 5.6 min on 16 vCPUs (Intel Xeon).", "Together these used 3.4 vCPU-hours."]}}